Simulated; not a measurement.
{"formula": "LaCoIn", "space_group": "C2/m", "property": "Bader charges", "method": {"name": "r²SCAN, with Bader's analysis of the density", "program": "our DFT code", "known_error": "In our tests on over 100 crystals, our DFT code's and VASP's mean charges of an element differed by 0.01 e in the median, and by about 0.3 e at most, in perchlorates, where our DFT code's match a calculation with all the electrons."}, "notes": ["A Bader charge is not an oxidation state: in a salt it's usually smaller, and in an alloy it also counts how the atoms share the space.", "Our own script averages the atoms' charges, and gives any maximum of the density on a bond between two like atoms of a non-metal or metalloid to those atoms.", "Electrons between the atoms, as in an electride, count as an atom's unless the density has a maximum there.", "The remaining notes are on the crystal's structure and ground state.", "r²SCAN puts the magnetic metals Cr, Fe and Co too low in energy beside many of their compounds, so one that has been made can seem unstable, most of all where that element is among its competing phases.", "r²SCAN can give a metal moments that are too large, or that the real one lacks, and can choose the wrong order."], "values": {"mean_charges_e": {"La": 1.2, "Co": -0.7, "In": -0.5}, "mean_basin_volumes_Å3": {"La": 23.8, "Co": 17.5, "In": 26.5}}, "structure": {"cell": {"a": 11.979, "b": 4.566, "c": 5.059, "beta": 101.81}, "sites": [["La", "4i", 0.1324, 0, 0.3103], ["Co", "4i", 0.2037, 0, 0.9071], ["In", "4i", 0.4159, 0, 0.2056]], "relaxed_in": "r²SCAN", "starting_structure": "a calculated one from the Alexandria database"}, "ground_state": {"method": "r²SCAN", "program": "our DFT code", "energy_above_hull_meV_per_atom": 111, "magnetic_order": "antiferromagnetic"}, "run_times": {"this_property": ["Our DFT code, r²SCAN single point with Bader charges (12 atoms, 384 k-points, spin-polarised): 77 s on 16 vCPUs (AMD EPYC)."]}}